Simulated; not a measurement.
{"formula": "K3Ce3ThSe8", "space_group": "R-3m", "property": "refractive index and optical absorption", "method": {"name": "r²SCAN+rVV10 by independent particles, moved to HSE06's gap, without excitons, local fields, phonons or spin–orbit coupling", "program": "dft", "known_error": "We have no test on magnets, and in our tests on 54 other crystals with direct gaps over 1.2 eV, it missed the refractive index measured below the gap by 3% on average."}, "notes": ["Spin–orbit coupling, which is left out, splits a partly filled f shell, and may change the gap and this spectrum markedly.", "The onsets share the error of HSE06's gap. We have no test on such magnets, and in our tests on 44 magnetic insulators of 3d metals HSE06 missed the measured gap by 0.7 eV on average.", "Coordinates of k are in the reciprocal axes of the conventional cell.", "The remaining notes are on the crystal's structure and ground state.", "r²SCAN leaves the 4f electron of trivalent Ce at the Fermi level, which can make an insulator a metal. A partly filled 4f shell has several states in r²SCAN, and a calculation can end in one that is up to 0.1 eV per atom above the lowest.", "r²SCAN+rVV10 can choose the wrong magnetic order, or give one to a crystal that really has none."], "caution": "Some of these results are doubtful; see the notes after them.", "structure": {"cell": {"a": 8.694, "c": 22.773}, "sites": [["K", "9d", 0.5, 0, 0.5], ["Ce", "9e", 0.5, 0, 0], ["Th", "3a", 0, 0, 0], ["Se", "6c", 0, 0, 0.2624], ["Se", "18h", 0.1631, 0.8369, 0.0695]], "relaxed_in": "r²SCAN+rVV10", "starting_structure": "a calculated one from the Alexandria database"}, "values": {"refractive_index_at_long_wavelengths": 2.07, "electronic_permittivity": 4.28, "refractive_index_at_589_nm": 2.14, "refractive_index_at_589_nm_by_polarisation": {"across c": 2.19, "along c": 2.03}, "birefringence_at_long_wavelengths": 0.138, "birefringence_at_589_nm": 0.161, "abbe_number": 22, "onset_of_direct_absorption_at_1_per_μm_eV": 3.13, "onset_above_band_gap_eV": 0.12, "onset_of_direct_absorption_at_10_per_μm_eV": 4.97, "direct_absorption_at_589_nm_per_μm": 0, "efficiency_of_an_ideal_solar_cell_0.5_μm_thick_by_direct_absorption_percent": 2.5}, "ground_state": {"method": "r²SCAN+rVV10", "program": "dft", "energy_above_hull_meV_per_atom": 24, "magnetic_order": "ferrimagnetic", "kind_of_order_is_decided_in_this_method": false}, "notes_on_the_results": {"notes": ["Every transition is moved up by 2.06 eV, which makes the least direct gap 3.02 eV, as in HSE06. That is also its band gap.", "The transition across r²SCAN+rVV10's least direct gap, at the zone-boundary point k = (0.5, 0, 0.5), is forbidden or nearly so: its Kane energy 2|p|²/m is under 0.01 eV. The first transition at that point whose mean Kane energy is 1 eV or more lies 2.46 eV higher.", "Some polarisation reaches 1 per μm at 3.05 eV, and at 3.63 eV all of them do, a spread of 0.58 eV. By axis, it is first reached at 3.07 eV across c and 3.63 eV along c. In between, the strongest absorption falls back to 0.77 per μm, at 3.28 eV.", "Up to 10 eV, the mean ε₂, smoothed by 0.1 eV, has peaks of 0.20 at 3.7 eV, 6.7 at 5.7 eV and 7.5 at 8.6 eV.", "Sunlight (AM1.5G) offers 1.8 mA/cm² above the band gap of 3.02 eV, of which a film 500 nm thick on a mirror, with no reflection at its front, absorbs 1.0. With only the radiative loss of a perfect absorber with that gap, a film's efficiency would be 2.5%. That is as uncertain as the absorption near the edge.", "The shift exceeds the gap that it corrects, so the strength of the absorption near the edge is uncertain. Where that absorption is strong, the index is uncertain too, even at long wavelengths. In a magnet one shift for all transitions is crude, and those within an ion's own shell, which colour many such crystals, are missing. r²SCAN+rVV10 misplaces the f levels of Ce, so the transitions from or to them are unreliable.", "The order of its spins splits polarisations that the given structure makes alike, so the spread of the onsets is unsure, and the birefringence may owe something to that order.", "The remaining notes are on the crystal's structure and ground state.", "The magnetic order is undecided, since the lowest states are too close to rank with confidence.", "Beside the open 4f shell of trivalent Ce, the gap in r²SCAN+rVV10 usually opens at the 4f levels, and one of this size was typically a third of HSE06's in our tests."]}, "run_times": {"this_property": ["HSE06 single point with band energies, 2 runs (15 atoms, 16 k-points, bands at 3 k-points, spin-polarised): 7.8 to 15 min each on 16 vCPUs (Intel Xeon).", "PBEsol+U single point, with its SCF unconverged (15 atoms, 9 k-points, spin-polarised): 2.3 min on 4 vCPUs (Intel Xeon).", "PBEsol+U single point, 2 runs (15 atoms, 9 k-points, spin-polarised): 51 s to 19 min each on 4 vCPUs (Intel Xeon).", "PBEsol+U search for the lowest filling of the orbitals (15 atoms, 9 k-points, spin-polarised, light settings): 2.4 min on 4 vCPUs (Intel Xeon).", "r²SCAN+rVV10 single point with independent-particle optics, 2 runs (15 atoms, 108 k-points, spin-polarised): 2.1 min (1 k-point for the optics, 73 empty bands) and 2.1 h (134 empty bands, k·p interpolation between the k-points) on 16 vCPUs.", "Together these used 41 vCPU-hours."]}}